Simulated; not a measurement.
{"formula": "SbXeF7", "space_group": "P2_1/c", "property": "Mössbauer parameters", "of": {"nucleus": "121Sb"}, "method": {"name": "r²SCAN+rVV10", "program": "dft", "known_error": "In our tests its isomer shifts missed 16 measured ones by 0.5 mm/s on average, and its quadrupole couplings missed 83 measured ones of various elements, three of them Sb's, by 10% in the median."}, "notes": ["The parameters are for atoms at rest. Velocities are for the γ ray of 37.13 keV. The coupling is eQVzz, for the ground level's tabulated quadrupole moment Q of −543 mb (Stone, IAEA, INDC(NDS)-0833, 2021).", "The isomer shift is against InSb, from the density at the nucleus by a straight line that is fitted to the measured shifts of 16 sites. In our tests that line put InSb itself at +0.47 mm/s, and not at zero. How well it ranks similar crystals hasn't been tested.", "Spin–orbit coupling is left out, which can move the gradients at and beside Sb and Xe. In our tests it moved some heavy elements' by next to nothing, and Bi's in Bi₂Se₃ by over half.", "The remaining notes are on the crystal's structure and ground state.", "In a crystal of molecules, the gap in r²SCAN+rVV10 was typically 35 to 45% narrower than by G₀W₀ in our tests.", "With spin–orbit coupling a gap in r²SCAN+rVV10 is usually too narrow, so it needn't be nearer the real one than the gap without."], "caution": "The crystal's structure or ground state is in some doubt; see the notes after the results.", "structure": {"cell": {"a": 5.123, "b": 11.201, "c": 10.611, "beta": 96.4}, "sites": [["Sb", "4e", 0.0913, 0.0078, 0.2627], ["Xe", "4e", 0.465, 0.7313, 0.9759], ["F", "4e", 0.0188, 0.6324, 0.1365], ["F", "4e", 0.0864, 0.5684, 0.3873], ["F", "4e", 0.189, 0.0875, 0.6962], ["F", "4e", 0.2299, 0.6258, 0.6864], ["F", "4e", 0.2877, 0.5515, 0.9253], ["F", "4e", 0.3748, 0.1191, 0.9762], ["F", "4e", 0.3961, 0.0971, 0.2433]], "relaxed_in": "r²SCAN+rVV10", "starting_structure": "a measured one from the Crystallography Open Database"}, "values": {"sites": {"Sb": {"isomer_shift_mm_per_s": 9.75, "quadrupole_coupling_mm_per_s": -4.02, "Vzz_1e21_V_per_m2": 9.16, "asymmetry": 0.14, "Vzz_axis": "towards a neighbouring F"}}}, "ground_state": {"method": "r²SCAN+rVV10", "program": "dft", "energy_above_hull_meV_per_atom": 0, "magnetic_order": "none"}, "notes_on_the_results": {"notes": ["By Löwdin's projections, Sb's valence shell holds 0.88 s and 1.46 p electrons, of which the p orbital along the axis of Vzz holds 0.49 electrons, and the two across it 0.48 each on average. These counts move charge from anions to cations, so they compare only between sites with like neighbours, and to about 0.03 electron. In our tests an imbalance of under 0.2 electron followed the gradient poorly. In a few test crystals an s electron was worth about −19 mm/s of shift, and a p electron +1.", "The remaining notes are on the crystal's structure and ground state.", "The ground state's band edges weren't searched for again with spin–orbit coupling, so its gap with that may be too wide."]}, "run_times": {"this_property": ["r²SCAN+rVV10 single point with electric field gradients (36 atoms, 72 k-points): 36 s on 16 vCPUs (Intel Xeon).", "r²SCAN+rVV10 single point (36 atoms, 72 k-points): 52 s on 16 vCPUs (Intel Xeon).", "Together these used 23 vCPU-minutes."]}}